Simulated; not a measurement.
{"formula": "Sr4CrTaO8", "space_group": "Cmmm", "property": "lattice thermal conductivity", "of": {"temperature_K": 300}, "method": {"name": "the phonons' Boltzmann equation with three-phonon, four-phonon and isotope scattering but none by spins, and wave-like tunnelling between branches, on forces from r²SCAN+U", "program": "The DFT code, phono3py 4.13 and FourPhonon 1.3, with our own scripts for the force constants", "known_error": "In our test of r²SCAN near 300 K on 44 crystals that are bonded in three dimensions, it lay typically 13% above single crystals' measured values and 50% above polycrystals', and one in ten was off by a factor of 2. None of those was a metal or a magnet, or held hydrogen."}, "notes": ["The crystal is taken as perfectly ordered, and any mixing of its elements on one kind of site, as in a solid solution, would usually lower the conductivity, and greatly if their masses differ widely.", "The conductivity is a mean over directions, for the perfect lattice as it is at 0 K, whether or not that survives to this temperature.", "The force constants were fitted to the forces in 50 randomly displaced supercells, with Born charges found by perturbation theory with PBEsol+U, on the crystal as relaxed in that, with a U of 2.8 eV on Cr.", "The strongest bonds set the cubic forces' share, which says little of a loosely held atom.", "The carriers' medians are weighted by the heat that each mode carries, and that of the free path needn't be the product of the other two. These medians follow whichever modes still carry the heat, so more scattering can raise them.", "Branches are counted from the lowest at each wavevector.", "The phonons' mesh has 486 wavevectors, and a listed mode's share of the heat is that of all its equivalent wavevectors together. The modes nearest Γ also stand for the longer waves that the mesh misses, so their shares, and those of the lowest frequencies, depend on the mesh. The four-phonon rates are sampled at random, so the lifetime and share of a mode that is scattered mostly that way can be far off.", "Tunnelling between branches is in the conductivity, and is left out of the shares of the heat and of the medians.", "An element's sites are numbered in the order in which the structure lists them.", "The heat capacity and the diffusivity too are the vibrations' alone.", "Wavevectors q are in the reciprocal axes of the conventional cell. After ≡ comes the shortest equivalent one.", "The values leave out spin–orbit coupling.", "The remaining notes are on the crystal's structure and ground state.", "In our tests on oxides, the gap in r²SCAN with a U missed measured ones by 0.5 eV on average, and was about as often too wide as too narrow.", "r²SCAN+U can choose the wrong magnetic order, or give one to a crystal that really has none."], "structure": {"cell": {"a": 5.545, "b": 12.671, "c": 5.537}, "sites": [["Sr", "4i", 0, 0.3515, 0], ["Sr", "4j", 0, 0.145, 0.5], ["Cr", "2a", 0, 0, 0], ["Ta", "2c", 0.5, 0, 0.5], ["O", "4i", 0, 0.1602, 0], ["O", "4j", 0, 0.3404, 0.5], ["O", "8o", 0.2501, 0, 0.2513]], "relaxed_in": "r²SCAN+U (U = 1 eV on Cr)", "starting_structure": "a guess, made by putting other elements into another crystal's structure, and relaxing or resizing it with learned potentials"}, "values": {"conductivity_W_per_m_K": 4.1, "conductivity_by_axis_W_per_m_K": {"a": 4.7, "b": 3.4, "c": 4.3}, "isotopically_pure_conductivity_W_per_m_K": 4.1, "conductivity_in_100_nm_grains_W_per_m_K": 3.1, "conductivity_by_axis_within_one_100_nm_grain_W_per_m_K": {"a": 3.5, "b": 2.6, "c": 3.3}, "frequency_below_which_heat_is_carried_in_100_nm_grains_cm-1": {"50%": 116, "90%": 381}, "percent_of_heat_by_the_lowest_three_branches_in_100_nm_grains": 45, "lattice_thermal_diffusivity_mm2_per_s": 1.7, "isochoric_heat_capacity_MJ_per_m3_K": 2.44, "heat_carriers": {"median_free_path_nm": 19, "median_speed_km_per_s": 3.1, "median_lifetime_ps": 6.0, "percent_of_heat_capacity_that_carries_half_the_heat": 0.95}, "frequency_below_which_heat_is_carried_cm-1": {"50%": 65, "90%": 349}, "percent_of_heat_by_frequency_cm-1": {"0 to 50": 34, "50 to 100": 25, "100 to 150": 13, "150 to 200": 8, "200 to 250": 4, "250 to 300": 2, "300 to 350": 3, "350 to 400": 3, "400 to 450": 2, "over 450": 5}, "percent_of_heat_by_branch": {"1": 22, "2": 23, "3": 13, "4": 1, "5": 1, "6": 1, "7 to 42": 39}, "modes_that_carry_the_most_heat": [{"branch": 3, "at": "q = (1/9, 0, 1/9)", "equivalent_wavevectors": 4, "frequency_cm-1": 61, "speed_km_per_s": 6.0, "lifetime_ps": 13, "percent_of_heat": 3.2}, {"branch": 2, "at": "q = (0, 0, 1/9)", "equivalent_wavevectors": 2, "frequency_cm-1": 28, "speed_km_per_s": 4.0, "lifetime_ps": 52, "percent_of_heat": 3.2}, {"branch": 3, "at": "q = (1/9, 0, 0)", "equivalent_wavevectors": 2, "frequency_cm-1": 42, "speed_km_per_s": 6.0, "lifetime_ps": 22, "percent_of_heat": 3.1}, {"branch": 2, "at": "q = (1/9, 0, 0)", "equivalent_wavevectors": 2, "frequency_cm-1": 28, "speed_km_per_s": 4.0, "lifetime_ps": 50, "percent_of_heat": 3.0}, {"branch": 3, "at": "q = (0, 0, 1/9)", "equivalent_wavevectors": 2, "frequency_cm-1": 42, "speed_km_per_s": 6.0, "lifetime_ps": 19, "percent_of_heat": 2.7}, {"branch": 2, "at": "q = (0, 1/3, 0)", "equivalent_wavevectors": 2, "frequency_cm-1": 29, "speed_km_per_s": 3.2, "lifetime_ps": 48, "percent_of_heat": 2.6}, {"branch": 1, "at": "q = (1/9, 0, 0)", "equivalent_wavevectors": 2, "frequency_cm-1": 23, "speed_km_per_s": 3.3, "lifetime_ps": 53, "percent_of_heat": 2.3}, {"branch": 1, "at": "q = (0, 1/3, 1/9)", "equivalent_wavevectors": 4, "frequency_cm-1": 40, "speed_km_per_s": 3.5, "lifetime_ps": 22, "percent_of_heat": 2.2}], "heat_capacity_weighted_anharmonic_linewidth_percent_of_frequency": 2.9, "cubic_forces_at_classical_thermal_displacements_percent_of_harmonic": 13, "four_phonon_percent_of_heat_carrying_phonons_scattering": 15, "tunnelling_percent_of_conductivity": 11}, "ground_state": {"method": "r²SCAN+U", "program": "dft", "energy_above_hull_meV_per_atom": 0, "magnetic_order": "antiferromagnetic"}, "notes_on_the_results": {"notes": ["The forces are those of the antiferromagnetic state that was calculated, at 0 K. Its spins then have less symmetry than the crystal, so the fit averages the force constants over their domains, and misses the harmonic forces by 1.0%. Heat that the spins carry is left out, and so is their scattering of phonons. That scattering would lower the lattice's part, above all where the spins are disordered. In our test at 300 K, MnF₂, MnO and MnTe, and NiO and Fe₂O₃ with a U, came out at 0.7 to 1.4 times their measured conductivities, but Cr₂O₃ at 3.4 times.", "The conductivity would be 24% higher without four-phonon scattering, and 1% lower in the relaxation-time approximation.", "Our own correction for the longest sound waves, which phono3py's mesh samples poorly, gives 13% of the conductivity.", "The grains' walls are taken to scatter every phonon. The conductivity in grains includes 0.45 W/(m K) of tunnelling, which was calculated again with the walls' scattering added to the modes' widths. The values by axis within one grain include tunnelling.", "Tunnelling isn't calculated again for the mean values without four-phonon scattering and with one isotope of each element, but is held at 0.44 W/(m K).", "By the fitted force constants, the lowest optical mode at Γ is 72 cm⁻¹, moving the atoms mostly along c, with 51% of its kinetic energy on Sr (49% on Sr2) and 49% on O (22% on O1 and 14% on O3); and the lowest mode of the waves that double the cell, at the zone-boundary point q = (1, 0, 0) ≡ (0, 1, 0), is 67 cm⁻¹, moving the atoms mostly along a, with 43% of its kinetic energy on Sr (29% on Sr2 and 14% on Sr1), 34% on Ta and 15% on O (11% on O3). A mode can be low because its atoms are heavy, so these shares needn't show which atom is held most loosely.", "A separate calculation of its harmonic spectrum, by frozen waves, found no imaginary mode at its own wavevectors."]}, "run_times": {"this_property": ["Drawing of randomly displaced supercells: 2 s on 4 vCPUs (AMD EPYC).", "r²SCAN+U single point, 54 runs (spin-polarised): from 19 s (84 atoms, 4 k-points) to 92 s (140 atoms, 6 k-points) on 16 vCPUs (AMD EPYC), summing to 35 min.", "PBEsol+U single point (28 atoms, 24 k-points, spin-polarised): 25 s on 4 vCPUs (AMD EPYC).", "PBEsol+U single point (28 atoms, 120 k-points, spin-polarised): 21 s on 16 vCPUs (AMD EPYC).", "PBEsol+U relaxation (28 atoms, 24 k-points, spin-polarised, 5 steps): 16 s on 16 vCPUs (AMD EPYC).", "PBEsol+U single point with band energies, 2 runs (28 atoms, 120 k-points, spin-polarised): 40 s (bands at 48 k-points) and 47 s (bands at 81 k-points) on 16 vCPUs (AMD EPYC).", "PBEsol+U DFPT permittivity and Born charges with their ground state (28 atoms, 36 k-points, further k-points of its own for the field's response, spin-polarised): 2.1 min on 16 vCPUs (AMD EPYC).", "phono3py and FourPhonon, phonon Boltzmann transport with three-phonon scattering and randomly sampled four-phonon processes, after a fit of force constants to given forces (14 atoms, 486 three-phonon q-points): 4.9 min on 16 vCPUs (AMD EPYC).", "Together these used 12 vCPU-hours."]}}